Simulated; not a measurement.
{"formula": "Sc6In2ON", "space_group": "Fm-3m", "property": "orbital make-up of the electronic states", "method": {"name": "r²SCAN, with Löwdin's projections of the states", "program": "our DFT code", "known_error": "In our tests on 61 crystals, our DFT code and VASP agreed within 0.05 eV on a centre and 1 point on a share nine times in ten, but another choice of orbitals often changes a share by 10 to 60% of itself, and typically moves a centre by 0.1 eV, or by 0.3 for an early metal's d and 0.7 for a metal's p."}, "notes": ["Our DFT code projects the states on free atoms' orbitals, made orthogonal by Löwdin's method, and our own script averages over energy, so counts and shares are approximate.", "A shell's centre is the mean energy of the middle 80% of its filled states, over all its element's atoms, and its marks are the means around their 10% and 90% points. Its count includes its share of the bonds, so a formally empty shell has one too.", "What a shell has below the lowest energy that is counted, as in the 2s bands of N, O and F, is left out, so its count can be short.", "Energies are from the Fermi level, and states are counted down to −12 eV, or −17 for In 5s. A shell may have gaps between its marks, so its centre is a mean and needn't be a level. Weight in a distant band can pull a mark far out, and the centre too.", "Densities of states are of both spins, and are converged to about 5%, except beside narrow peaks and in dips. Those at the Fermi level are averaged over about 0.1 eV, so beside a steep edge they take in its tail.", "The rest of the states lies in shells that aren't named, such as most elements' outer s, or in no orbital, as between the atoms. Most metals' empty p shells aren't projected on, so their neighbours' counts and shares take in part of that weight.", "The d shell of Sc is wide enough to take in part of the neighbours' states, so its weight in the filled states and at the Fermi level can be too high.", "These states are calculated without spin–orbit coupling, which would split In 5p."], "values": {"filled_shells": {"Sc 3d": {"electrons_per_atom": 1.8, "centre_eV": -2.24, "lower_mark_eV": -6.1, "upper_mark_eV": -0.2}, "In 5s": {"electrons_per_atom": 1.2, "centre_eV": -6.52, "lower_mark_eV": -7.5, "upper_mark_eV": -4.9}, "In 5p": {"electrons_per_atom": 2.9, "centre_eV": -2.29, "lower_mark_eV": -4.1, "upper_mark_eV": -1.5}, "O 2p": {"electrons_per_atom": 5.0, "centre_eV": -6.91, "lower_mark_eV": -7.3, "upper_mark_eV": -5.5}, "N 2p": {"electrons_per_atom": 4.2, "centre_eV": -4.77, "lower_mark_eV": -5.4, "upper_mark_eV": -4.1}}, "states_at_the_fermi_level_per_eV_per_atom": 0.57, "mean_states_per_eV_per_atom_in_ranges_from_the_fermi_level": {"−1.5 to 0 eV": 0.35, "−0.3 to 0 eV": 0.53, "0 to 0.3 eV": 0.49, "0 to 1.5 eV": 1.02}, "shares_at_the_fermi_level_percent": {"Sc 3d": 94, "O 2p": 1, "the rest": 5}, "states_at_the_fermi_level_per_eV_per_atom_of_its_element": {"Sc 3d": 0.9, "In 5s": 0.0, "In 5p": 0.01, "O 2p": 0.036, "N 2p": 0.019}}, "structure": {"cell": {"a": 8.89}, "sites": [["Sc", "24e", 0.2527, 0, 0], ["In", "8c", 0.25, 0.25, 0.25], ["O", "4a", 0, 0, 0], ["N", "4b", 0.5, 0.5, 0.5]], "relaxed_in": "r²SCAN", "starting_structure": "a calculated one from the Alexandria database"}, "ground_state": {"method": "r²SCAN", "program": "our DFT code", "energy_above_hull_meV_per_atom": 0, "magnetic_order": "none"}, "notes_on_the_results": {"notes": ["Within 1.5 eV of the Fermi level the density of states, per eV and atom and averaged over about 0.1 eV, is highest (2.24) at +1.05 eV. It stays above half of that from +0.73 to +1.23 eV. Within 1.5 eV of the Fermi level it is lowest (0.047) at −0.90 eV."]}, "run_times": {"this_property": ["Our DFT code, r²SCAN single point with density of states (10 atoms, 7×7×7 k-mesh, 13×13×13 k-mesh for the density of states): 20 s on 4 vCPUs (AMD EPYC)."]}}